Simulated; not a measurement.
{"formula": "Be3N2", "space_group": "Ia-3", "property": "surface energy and band edges", "of": {"face": "(1 1 1)", "termination": "3 Be, with 3 Be at 0.15 Å and 6 Be at 0.27 Å beneath it as cut"}, "method": {"name": "r²SCAN on a slab, with HSE06 for the band edges that are marked so", "program": "dft", "known_error": "In our tests on ten faces, ionisation energies were on average 0.4 eV off in HSE06 and 0.8 in r²SCAN, and up to 1.1 and 1.7 too low (MgO), and seven faces' affinities 0.3 and 0.4 eV off on average, and up to 0.9 and 1.2; the surface energy is untested."}, "notes": ["The band edges are the crystal's own, and leave out the face's states in the gap.", "The cut breaks 21.0 Be–N (1.70 to 1.79 Å) bonds per nm², for the two new faces together.", "The slab is bare and stoichiometric. A learned potential (PET-OMat) chose its cut and starting positions, from which r²SCAN relaxed it, with its middle held. A reconstruction may have been missed.", "The remaining notes are on the crystal's structure and ground state.", "The gap in r²SCAN is typically 20 to 30% too narrow, by our tests."], "caution": "Some of these results are doubtful; see the notes after them.", "values": {"surface_energy_J_per_m2": 1.36, "ionisation_energy_eV": 4.67, "electron_affinity_eV": 0.68, "ionisation_energy_hse06_eV": 5.17, "electron_affinity_hse06_eV": 0.6, "gap_at_face_eV": 3.61, "empty_surface_states_below_conduction_bottom_eV": 0.37, "tensile_surface_stress_averaged_over_directions_N_per_m": 1.8, "outer_atoms_move_out_from_slab_middle_A": {"Be": -0.23}}, "structure": {"cell": {"a": 8.114}, "sites": [["Be", "48e", 0.1043, 0.1361, 0.6302], ["N", "8a", 0, 0, 0], ["N", "24d", 0.271, 0, 0.25]], "relaxed_in": "r²SCAN", "starting_structure": "a measured one from the Crystallography Open Database", "slab": {"atoms": 320, "thickness_A": 18.7, "surface_cell": {"a": 11.47, "b": 11.47, "gamma": 60.0}}}, "ground_state": {"method": "r²SCAN", "program": "dft", "energy_above_hull_meV_per_atom": 0, "magnetic_order": "none"}, "notes_on_the_results": {"notes": ["The lowest of the face's empty states lies only 1.06 eV under the vacuum level, and so may reach well outside the face."]}, "run_times": {"this_property": ["The learned potential PET-OMat, first guess at the structure, which DFT may not use (40 atoms): 13 s on 4 vCPUs (AMD EPYC).", "The learned potential PET-OMat, screening and relaxations of candidate slabs, 3 runs: from 1.8 min (at most 128 atoms, 1 face) to 7.2 min (at most 200 atoms, 5 faces) on 16 vCPUs (AMD EPYC), summing to 12 min.", "r²SCAN relaxation in a fixed cell, 4 runs (cell with vacuum): from 19 s (80 atoms, 9 k-points, 4 steps) to 66 s (320 atoms, 4 k-points, 6 steps) on 16 vCPUs (AMD EPYC), summing to 2.9 min.", "r²SCAN single point, 8 runs: from 10 s (40 atoms, 44 k-points) to 48 s (320 atoms, 4 k-points, cell with vacuum) on 16 vCPUs (AMD EPYC), summing to 3.0 min.", "r²SCAN single point (40 atoms, 45 k-points): 13 s on 4 vCPUs (AMD EPYC).", "r²SCAN single point with band energies, 2 runs (cell with vacuum): 59 s (120 atoms, 9 k-points, bands at 20 k-points) and 82 s (320 atoms, 4 k-points, bands at 6 k-points) on 16 vCPUs (AMD EPYC).", "r²SCAN single point with band energies (40 atoms, 3×3×3 k-mesh, bands at 1 k-point): 5 s on 4 vCPUs (AMD EPYC).", "HSE06 single point, 3 runs: from 9 s (40 atoms, 3×3×3 k-mesh) to 1.8 min (200 atoms, 4 k-points, cell with vacuum) on 16 vCPUs (AMD EPYC), summing to 2.3 min.", "Together these used 5.9 vCPU-hours.", "These runs were for 2 cuts of its faces together."]}}